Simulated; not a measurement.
{"material": "amorphous Si₆₃B₂₂Zn₁₅ oxide", "family": "silicate glasses and oxynitrides", "design": {"base": "Si", "second": "Zn", "second_percent": 15, "third": "B", "third_percent": 22, "fourth": null, "fourth_percent": 0, "nitrogen": 0}, "nominal_atomic_percent": {"B": 8.03, "O": 63.5, "Si": 22.99, "Zn": 5.47}, "method": "The learned potential PET-MAD-S 1.6 cooled 6 melts of about 100 atoms (starting temperature 4100 to 4500 K) at 110 to 120 K/ps, with its pressure corrected to DFT's, to 45% of their starting temperature, and then to 300 K in a few ps. r²SCAN+rVV10 then relaxed each glass's atoms and volume at 0 K. Springs kept the hot anions from pairing. So fast a quench leaves more disorder than a real glass has, and the composition may really crystallise or unmix. VASP then calculated the cells in r²SCAN+rVV10 at one k-point, without spin. A cell counts as relaxed if no force is over 0.15 eV/Å. A learned potential proposes how the ions follow a strain or a field, and directions in which it slides are pinned. That can leave one cell's modulus a fifth too high. The moduli are Voigt's averages, an upper bound. Neighbours are counted within 1.32 times the cation's usual distance to its three nearest anions, and their means are over the cations. The mean bond length averages each kind of bond's median. The formation energy is from the elements' crystals and molecules, whose runs had their own cutoff and k-meshes, with no correction. The electrons' responses are plain r²SCAN's. The spectrum is of independent electrons on a finer mesh, with the empty bands raised by HSE06's shift. Tauc's line is fitted where α is 30,000 to 200,000 per cm, and no gap is given where it ends well below the cells' lowest transitions. The index is at 633 nm, from ε∞ in a finite field, with that spectrum's dispersion.", "check_against_measurements": {"summary": "Against measurements on dense films and bulk glasses of oxides and oxynitrides, this method's mean error, and its root-mean-square error in a change, were: density 1% low and 5% (45 cases); Young's modulus 18% low and 21% (29 cases); index 1% high and 3% (34 cases); dielectric constant κ 3% low and 37% (76 cases); Tauc gap 13% low and 23% (31 cases, and 1 with no value). Over amorphous materials of all sorts, they were 1% high and 2% for 50 bond lengths, and 1% high and 13% for 53 coordination numbers. No formation energy or thermal conductivity was compared.", "properties": {"density": {"bar": "met", "least_change_taken_as_resolved": "12%"}, "Young's modulus": {"bar": "missed, with an error in a change of 21% (23% among films), against a bar of 11% and 64% for predicting no change", "least_change_taken_as_resolved": "26%"}, "refractive index": {"bar": "missed, with an error in a change of 4.1% among films, against a bar of 3.5% and 19% for predicting no change", "least_change_taken_as_resolved": "7%"}, "dielectric constant κ": {"bar": "missed, with an error in a change of 37% (45% among films), against a bar of 15% and 90% for predicting no change", "least_change_taken_as_resolved": "57%"}, "Tauc gap": {"bar": "missed, with an error in a change of 23%, against a bar of 9% and 39% for predicting no change", "least_change_taken_as_resolved": "26%"}, "mean bond length": {"bar": "missed, with an error in a change of 2.7% among films, against a bar of 2% and 22% for predicting no change", "least_change_taken_as_resolved": "4%"}, "mean coordination number": {"bar": "missed, with an error in a change of 13% (15% among films), against a bar of 10% and 69% for predicting no change", "least_change_taken_as_resolved": "17%"}}}, "density_g_per_cm3": {"mean": 2.519, "standard_error": 0.033, "cells": 6}, "youngs_modulus_gpa": {"mean": 56.641, "standard_error": 4.55, "cells": 5}, "refractive_index": {"mean": 1.522, "standard_error": 0.008, "cells": 4}, "static_dielectric_constant": {"mean": 4.858, "standard_error": 0.052, "cells": 4}, "tauc_gap_ev": {"mean": 5.687, "standard_error": 0.095, "cells": 4}, "mean_coordination": {"mean": 3.776, "standard_error": 0.018, "cells": 6}, "mean_bond_length_angstrom": {"mean": 1.627, "standard_error": 0.004, "cells": 6}, "formation_energy_ev_per_atom": {"mean": -2.703, "standard_error": 0.002, "cells": 6}, "reuss_lower_bound_on_youngs_modulus_gpa": 47.687, "neighbours": {"B": {"O": {"number": 3.146, "median_distance_angstrom": 1.371}}, "O": {"B": {"number": 0.396, "median_distance_angstrom": 1.371}, "Si": {"number": 1.449, "median_distance_angstrom": 1.62}, "Zn": {"number": 0.325, "median_distance_angstrom": 1.97}}, "Si": {"O": {"number": 4.0, "median_distance_angstrom": 1.62}}, "Zn": {"O": {"number": 3.758, "median_distance_angstrom": 1.97}}}, "spectrum": {"note": "Near and below the gap it includes the defect states that so fast a quench leaves.", "photon_energy_ev": [4.7, 5.2, 5.7, 6.2, 6.7, 7.2, 7.7, 8.2, 8.7], "epsilon_2": [0.001, 0.003, 0.026, 0.068, 0.121, 0.207, 0.261, 0.354, 0.443]}, "notes_on_the_results": {"remarks": ["Cell 3 gave no elastic constants. They came out unstable, which this method's noise can cause.", "HSE06's highest filled and lowest empty levels at Γ, which may be a defect's, lie 4.33, 5.57, 5.60, 5.51 eV apart in the cells. It puts the six levels on each side of the gap 1.30 eV further apart, on average, than r²SCAN does.", "Tauc's line is fitted to the cells' mean r²SCAN spectrum of independent electrons, raised by that much, where α is 30,000 to 200,000 cm⁻¹. α first reaches 10,000 cm⁻¹ at 6.10 eV and 100,000 cm⁻¹ at 8.65 eV.", "The cells' own indices are 1.521, 1.518, 1.505, 1.542, and those cells' mean density is 2.544 g/cm³."]}, "run_times": ["melt and quench on the learned potential PET-MAD-S 1.6 (with VASP's single points, to correct its pressure), 6 runs (99 to 101 atoms): 5,395 to 6,473 s each on 4 vCPUs (AMD EPYC).", "r²SCAN+rVV10 relaxation in VASP, 6 runs (99 to 101 atoms): 440 to 1,488 s each on 16 vCPUs (AMD EPYC, Intel Xeon).", "r²SCAN response to a field in VASP, 4 runs (99 to 101 atoms): 891 to 1,179 s each on 16 vCPUs (AMD EPYC, Intel Xeon).", "r²SCAN response to a field in VASP (again, by damped steps, as the Born charges had missed their sum rule), 4 runs (99 to 101 atoms): 978 to 3,124 s each on 16 vCPUs (AMD EPYC, Intel Xeon).", "r²SCAN+rVV10 force constants in VASP, 4 runs (99 to 101 atoms): 870 to 1,830 s each on 16 vCPUs (AMD EPYC, Intel Xeon).", "r²SCAN+rVV10 elastic constants in VASP, 5 runs (99 to 101 atoms): 1,382 to 2,738 s each on 16 vCPUs (AMD EPYC, Intel Xeon).", "HSE06 levels in VASP, 4 runs (99 to 101 atoms): 119 to 136 s each on 16 vCPUs (AMD EPYC, Intel Xeon).", "r²SCAN optical spectrum in VASP, 4 runs (99 to 101 atoms): 390 to 1,327 s each on 16 vCPUs (AMD EPYC, Intel Xeon).", "r²SCAN+rVV10 elastic constants in VASP, with no result: 1,475 s on 16 vCPUs (AMD EPYC)."]}